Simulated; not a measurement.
{"formula": "Tl3Co(NO2)6", "space_group": "Fm-3", "property": "Bader charges", "method": {"name": "r²SCAN+U (U = 2.3 eV on Co), with Bader's analysis of the density", "program": "our DFT code", "known_error": "In our tests on over 100 crystals, our DFT code's and VASP's mean charges of an element differed by 0.01 e in the median, and by about 0.3 e at most, in perchlorates, where our DFT code's match a calculation with all the electrons."}, "notes": ["Sites are numbered by element in the order of the structure's list, and are given only where an element's atoms differ by 0.05 e or more.", "A Bader charge is not an oxidation state: in a salt it's usually smaller, and in an alloy it also counts how the atoms share the space.", "Our own script averages the atoms' charges, and gives any maximum of the density on a bond between two like atoms of a non-metal or metalloid to those atoms.", "The values leave out spin–orbit coupling.", "The remaining notes are on the crystal's structure and ground state.", "In a compound of low-spin Fe, Co or Ni without moments, the gap in r²SCAN+U can be too wide as well as too narrow.", "With spin–orbit coupling a gap in r²SCAN+U is usually too narrow, so it needn't be nearer the real one than the gap without."], "values": {"mean_charges_e": {"Tl": 0.89, "Co": 1.23, "N": 0.48, "O": -0.56}, "charges_of_unlike_sites_e": {"Tl1": 0.81, "Tl2": 0.92}, "mean_basin_volumes_Å3": {"Tl": 28.2, "Co": 7.9, "N": 6.8, "O": 14.5}}, "structure": {"cell": {"a": 10.713}, "sites": [["Tl", "4a", 0, 0, 0], ["Tl", "8c", 0.25, 0.25, 0.25], ["Co", "4b", 0.5, 0.5, 0.5], ["N", "24e", 0.3184, 0, 0], ["O", "48h", 0, 0.0999, 0.2607]], "relaxed_in": "r²SCAN+U (U = 2.3 eV on Co)", "starting_structure": "a calculated one from the Materials Cloud three-dimensional crystals database, as copied in the data set Massive Atomic Diversity"}, "ground_state": {"method": "r²SCAN+U", "program": "our DFT code", "energy_above_hull_meV_per_atom": 97, "magnetic_order": "none"}, "run_times": {"this_property": ["Our DFT code, r²SCAN+U single point with Bader charges (22 atoms, 5×5×5 k-mesh): 14 s on 4 vCPUs (Intel Xeon)."]}}